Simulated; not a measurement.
{"formula": "Rb2KUTe4", "space_group": "P2/m", "property": "band gap", "method": {"name": "HSE06, without phonons or spin–orbit coupling", "program": "dft", "known_error": "We have no test on such magnets, and in our tests on four magnetic dioxides of actinides HSE06 missed the measured gap by 0.3 eV on average."}, "notes": ["Whether the gap is direct is judged in the zone of the magnetic cell, which is twice as large as the crystal's primitive cell and folds its bands.", "Spin–orbit coupling, which is left out, splits a partly filled f shell, and may change this gap markedly.", "The remaining notes are on the crystal's structure and ground state.", "A partly filled 5f shell has several states in r²SCAN, and a calculation can end in one that is up to 0.1 eV per atom above the lowest, with another gap and another ranking of the magnetic orders.", "The ground state's moments on uranium are the spins alone, without the orbital moments that spin–orbit coupling brings. The real moments on uranium, and their order, may be quite different, or they may vanish.", "r²SCAN+rVV10 can choose the wrong magnetic order, or give one to a crystal that really has none."], "structure": {"cell": {"a": 8.399, "b": 4.654, "c": 8.667, "beta": 107.26}, "sites": [["Rb", "1a", 0, 0, 0], ["Rb", "1e", 0.5, 0.5, 0], ["K", "1f", 0, 0.5, 0.5], ["U", "1g", 0.5, 0, 0.5], ["Te", "2m", 0.2808, 0, 0.7068], ["Te", "2n", 0.2966, 0.5, 0.3024]], "relaxed_in": "r²SCAN+rVV10", "starting_structure": "a calculated one from the Alexandria database"}, "values": {"band_gap_eV": 0.95, "gap_type": "indirect", "least_direct_gap_eV": 1.02, "band_gap_with_spin_orbit_eV": null}, "ground_state": {"method": "r²SCAN+rVV10", "program": "dft", "energy_above_hull_meV_per_atom": 57, "band_gap_eV": 0.35, "band_gap_with_spin_orbit_eV": 0.3, "magnetic_order": "antiferromagnetic"}, "notes_on_the_results": {"notes": ["HSE06 with spin–orbit coupling isn't set up here for magnets. The change that the coupling makes in r²SCAN+rVV10 would leave a gap of 0.89 eV, but what it does to this partly filled shell there needn't hold in HSE06."]}, "run_times": {"this_property": ["HSE06 single point with band energies, 2 runs (16 atoms, 12 k-points, bands at 8 k-points, spin-polarised): 10 to 16 min each on 32 vCPUs (Intel Xeon).", "PBEsol+U single point, 2 runs (16 atoms, 6 k-points, spin-polarised): 23 to 47 s each on 4 vCPUs (Intel Xeon).", "PBEsol+U search for the lowest filling of the orbitals (16 atoms, 6 k-points, spin-polarised, light settings): 2.0 min on 4 vCPUs (Intel Xeon).", "Together these used 14 vCPU-hours."]}}